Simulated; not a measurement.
{"formula": "BaMgSn", "space_group": "Pnma", "property": "Mössbauer parameters", "of": {"nucleus": "119Sn"}, "method": {"name": "r²SCAN", "program": "dft", "known_error": "In our tests its isomer shifts missed 27 measured ones by 0.12 mm/s on average, and its splittings were typically a quarter off, and too large for tin(II)."}, "notes": ["The parameters are for atoms at rest. Velocities are for the γ ray of 23.87 keV. The splitting has the sign of eQVzz, for the excited level's tabulated quadrupole moment Q of −132 mb (Stone, IAEA, INDC(NDS)-0833, 2021).", "The isomer shift is against CaSnO₃ or SnO₂, from the density at the nucleus by a straight line that is fitted to the measured shifts of 27 sites. How well it ranks similar crystals hasn't been tested.", "Spin–orbit coupling is left out, which can move the gradients at and beside Sn. In our tests it moved some heavy elements' by next to nothing, and Bi's in Bi₂Se₃ by over half.", "Where the asymmetry is near 1, the signs and Vzz's axis say little.", "The remaining notes are on the crystal's structure and ground state.", "The ground state's two gaps alone don't show whether spin–orbit coupling has inverted the bands.", "With spin–orbit coupling a gap in r²SCAN is usually too narrow, unless the bands are inverted, so it needn't be nearer the real one than the gap without."], "caution": "The crystal's structure or ground state is in some doubt; see the notes after the results.", "structure": {"cell": {"a": 8.607, "b": 5.102, "c": 8.881}, "sites": [["Ba", "4c", 0.0056, 0.25, 0.1912], ["Mg", "4c", 0.1513, 0.25, 0.5733], ["Sn", "4c", 0.2937, 0.25, 0.898]], "relaxed_in": "r²SCAN", "starting_structure": "a calculated one from the Open Quantum Materials Database"}, "values": {"sites": {"Sn": {"isomer_shift_mm_per_s": 1.83, "quadrupole_splitting_mm_per_s": -0.6, "Vzz_1e21_V_per_m2": 6.41, "asymmetry": 0.9, "Vzz_axis": "towards a neighbouring Mg"}}}, "ground_state": {"method": "r²SCAN", "program": "dft", "energy_above_hull_meV_per_atom": 27, "magnetic_order": "none"}, "notes_on_the_results": {"notes": ["By Löwdin's projections, Sn's valence shell holds 1.49 s and 3.74 p electrons, of which the p orbital along the axis of Vzz holds 1.24 electrons, and the two across it 1.25 each on average. These counts move charge from anions to cations, so they compare only between sites with like neighbours, and to about 0.03 electron. In our tests an imbalance of under 0.2 electron followed the gradient poorly. In a few test crystals an s electron was worth about +3.6 mm/s of shift, and a p electron −0.4.", "The remaining notes are on the crystal's structure and ground state.", "The crystal lies 27 meV per atom above another structure of this formula, in space group P4/nmm.", "In r²SCAN, a gap as narrow as this crystal's is often half the real one, or less."]}, "run_times": {"this_property": ["r²SCAN single point with electric field gradients (12 atoms, 90 k-points): 15 s on 4 vCPUs (AMD EPYC).", "r²SCAN single point (12 atoms, 90 k-points): 22 s on 4 vCPUs (AMD EPYC).", "Together these used 2.5 vCPU-minutes."]}}